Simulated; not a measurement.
{"property": "hyperfine couplings of a paramagnetic defect, as ESR and ENDOR would see them", "host": "rutile GeO₂", "formula": "GeO2", "defect": "Sc on a site of Ge", "symbol": "Sc_Ge", "charge": 0, "spin_S": "1/2", "method": "Every coupling is calculated by DFT, and not measured, in the plane-wave PAW program VASP 6.6.1 (a patched build), with the tensors as in Szász, Hornos, Marsman and Gali (Phys. Rev. B 88, 075202). Each is under its method's name: the screened hybrid HSE06; DD-PBE0, an unscreened hybrid with a share of 1/ε∞ = 0.249 of exact exchange (with ε∞ from r²SCAN in our DFT code); the meta-GGA r²SCAN; or the GGA PBEsol. With less exact exchange a trapped carrier tends to spread further. The cell has 144 sites, on r²SCAN's lattice from our DFT code, with the Γ point alone, a cutoff of 400 eV and the PAW files Ge_d_GW, O and Sc_sv. The starting structure and the spin came from an earlier search over sites, shapes and spins, in r²SCAN and HSE06 in our DFT code. HSE06 relaxed it at that spin, aiming at forces under 0.05 eV/Å. Each method was then made self-consistent at that one structure and spin, from HSE06's orbitals. The contact term includes VASP's perturbative term for the core's polarisation at O and Sc, which VASP finds with a GGA's potential in every method. It leaves out the frozen core's polarisation at Ge. The calculation is scalar-relativistic, with no spin–orbit coupling, and so has no g shift and no orbital term. It has no vibrations either. Nuclear spins, moments and abundances are from EasySpin's table, after Stone (IAEA INDC(NDS)-0658 and 0650).", "lab_check": "For nuclei other than transition-metal guests' own, the method passed its check against 73 measured couplings of 45 centres: HSE06's median error in a coupling's size was 7%, with 65 within 30%. DD-PBE0's was 7%, r²SCAN's 10% and PBEsol's 19%. HSE06's median error in 16 measured quadrupole couplings' sizes was 8%, and 58 of 71 centres had the point group of their source's model. Signs weren't checked, and many of the measured values were read from abstracts or from others' tables. Another 8 measured centres have no finished calculation.", "known_error": "In tests in HSE06 on a few centres, the largest coupling of the atom with the most spin changed by up to 7% in a cell twice as large (5 centres, in SiC, AlN, Si₃N₄ and HfO₂), by up to 3% with a higher cutoff and finer grids (9 centres), and by under 1% when relaxed further (10). In the first two of those tests, weaker couplings changed by up to 11% and 6%. All of those were at the Γ point. For five more centres in smaller cells of InGaZnO₄, In₂O₃ and ZnO, three of them at a mean-value point, the higher cutoff and finer grids changed none by over 4%. In narrower gaps the spin reaches further, and the errors are larger: for Se⁺ in Si, in PBEsol, 512 sites on a mesh changed the nearest Si's coupling by about 20%, and a weaker one by over a factor of two. Each PAW file was tested on a few small radicals or free ions, against all-electron X2C in PySCF in the same functional, with the coupling's operator by our own code. Each isotope below has VASP's error in a for the worst test with s-like spin, and for the worst with pure p or d spin, whose a comes from polarisation alone, where there was such a test. Those errors are percentages of the all-electron HSE06 value, and a positive one lies on the side away from zero. With p or d spin, much of r²SCAN's and PBEsol's difference from HSE06 in a is this error in the core's treatment, so b and the atoms' spins compare the functionals more fairly. The field gradients weren't tested in that way. Quadrupole couplings of B, Zn, Ga, Ge and In may be somewhat off. Searching 47 defects again, with three times the random moves, found a state that was over 0.1 eV lower at 5 of their 154 stable charges (3%), all in oxides.", "definitions": "Couplings are for H = S·A·I, with the state's whole spin S, and include the sign of the isotope's magnetic moment. The isotropic part a is the contact term. The axial part b is half of the dipolar principal value of largest size, so an axial tensor has a + 2b along its axis and a − b across it. At g = 2, 28.0 MHz splits a line by 1 mT. Vzz is the electric field gradient's principal value of largest size, and η is |Vxx − Vyy|/|Vzz|. In the methods other than HSE06, b and Vzz are from the principal values whose axes lie nearest to HSE06's. An atom's spin is the net spin, in electrons, of all the space that is nearer to it than to any other atom, so a vacancy's is shared among its neighbours. The parts by angular momentum are those within its PAW sphere, which misses much of a diffuse orbital and can take in some of a neighbour's. Places are in Å from the defect's middle. They and the axes are in the Cartesian frame of the primitive cell below. A small v is a vacancy.", "structure_in_HSE06": {"in_words": "One Sc lies on a 6-fold site of Ge, with 6 O at 1.96 to 2.16 Å.", "atoms_as_element_x_y_z_spin": ["Sc 0.00 0.00 0.00 -0.01", "O -0.83 0.83 -1.57 0.00", "O -0.82 0.82 1.65 0.01", "O -1.34 -1.52 0.06 0.02", "O 1.52 1.34 0.06 0.02", "O 0.96 -0.96 -1.51 0.00", "O 0.98 -0.99 1.65 0.78"]}, "spin_on_all_atoms_by_element": {"HSE06": {"Ge": -0.02, "O": 1.03, "Sc": -0.01}, "DD-PBE0": {"Ge": -0.02, "O": 1.03, "Sc": -0.01}, "r²SCAN": {"Ge": -0.04, "O": 1.05, "Sc": -0.01}, "PBEsol": {"Ge": -0.03, "O": 1.04, "Sc": -0.01}}, "isotopes": {"⁴⁵Sc": {"I": "7/2", "γ/2π_MHz/T": 10.359, "Q_barn": -0.22, "natural_abundance_percent": 100.0, "tests_on_radicals": {"with pure d spin": {"all_electron_a_in_HSE06_MHz": -230, "VASP's_error_percent": {"HSE06": 3, "r²SCAN": -24, "PBEsol": 4}}, "with s-like spin": {"all_electron_a_in_HSE06_MHz": 1569, "VASP's_error_percent": {"HSE06": -4, "r²SCAN": 1, "PBEsol": -4}}, "VASP's_error_in_b_in_HSE06_percent": 13}}, "¹⁷O": {"I": "5/2", "γ/2π_MHz/T": -5.774, "Q_barn": -0.0256, "natural_abundance_percent": 0.038, "tests_on_radicals": {"with s-like spin": {"all_electron_a_in_HSE06_MHz": -275, "VASP's_error_percent": {"HSE06": 3, "r²SCAN": 15, "PBEsol": 6}}, "with pure p spin": {"all_electron_a_in_HSE06_MHz": -58.8, "VASP's_error_percent": {"HSE06": 5, "r²SCAN": 69, "PBEsol": 19}}, "VASP's_error_in_b_in_HSE06_percent": 2}}, "⁷³Ge": {"I": "9/2", "γ/2π_MHz/T": -1.49, "Q_barn": -0.19, "natural_abundance_percent": 7.73, "tests_on_radicals": {"with s-like spin": {"all_electron_a_in_HSE06_MHz": -209, "VASP's_error_percent": {"HSE06": -3, "r²SCAN": -4, "PBEsol": 0}}, "with pure p spin": {"all_electron_a_in_HSE06_MHz": -60.2, "VASP's_error_percent": {"HSE06": -12, "r²SCAN": -18, "PBEsol": 1}}, "VASP's_error_in_b_in_HSE06_percent": -1}}}, "about_the_shells": "No symmetry was imposed on the runs. The approximate point group has those of the crystal's operations that keep the nearby atoms within 0.07 Å (0.2 Å in a flexible network, if its bonds match), and the main spins and their couplings within 15%, in HSE06 or on a mesh if one was run. Spins and tensors are averaged over it, since the supercell and its k-point often have less symmetry than the defect. Where they split like nuclei by more than that, the group found is too low. A shell is the nuclei of one element that lie about as far from the defect's middle and whose principal values match within about 5% of the largest, by symmetry or by chance. Its values are their mean, and its place, neighbours and axis are those of one of them. Only the defect's own atoms, those with the most spin and the most strongly coupled are given, and none that lies nearly as close to the defect's image in the next cell. The values are for one frozen structure, whose spin can be gathered on fewer atoms than ESR finds. A real centre that hops or tunnels between like distortions shows their average, and one on another of the host's sites may differ.", "approximate_point_group": "Cs", "shells": [{"nucleus": "⁴⁵Sc", "count": 1, "role": "the defect's own", "place_Å": "0.00 0.00 0.00", "from_the_nearest_atom_with_the_most_spin_Å": 2.16, "neighbours": "6 O at 1.96 to 2.16 Å", "spin_on_each_atom": {"HSE06": -0.008, "DD-PBE0": -0.008, "r²SCAN": -0.009, "PBEsol": -0.006}, "spin_in_its_sphere_in_HSE06": {"s": -0.001, "p": -0.003, "d": -0.008}, "isotropic_a_MHz": {"HSE06": -11.4, "DD-PBE0": -11.4, "r²SCAN": -10.1, "PBEsol": -5.81}, "core's_part_of_a_in_HSE06_MHz": 1.17, "axial_b_MHz": {"HSE06": 0.3, "DD-PBE0": 0.3, "r²SCAN": 0.25, "PBEsol": 0.11}, "principal_values_in_HSE06_MHz": [-11.7, -11.6, -10.8], "axis_of_b_in_HSE06": "-0.26 0.26 0.93", "quadrupole_coupling_eQVzz/h_MHz": {"HSE06": -23.6, "DD-PBE0": -23.7, "r²SCAN": -21.6, "PBEsol": -20.0}, "η_in_HSE06": 0.37}, {"nucleus": "¹⁷O", "count": 1, "role": "the one with the most spin in HSE06", "place_Å": "0.98 -0.99 1.65", "neighbours": "2 Ge at 1.95 to 1.97 Å and 1 Sc at 2.16 Å", "spin_on_each_atom": {"HSE06": 0.78, "DD-PBE0": 0.784, "r²SCAN": 0.453, "PBEsol": 0.321}, "spin_in_its_sphere_in_HSE06": {"s": 0.012, "p": 0.637}, "isotropic_a_MHz": {"HSE06": -51.5, "DD-PBE0": -50.8, "r²SCAN": -53.1, "PBEsol": -13.2}, "core's_part_of_a_in_HSE06_MHz": 102, "axial_b_MHz": {"HSE06": -119, "DD-PBE0": -120, "r²SCAN": -69.5, "PBEsol": -47.7}, "principal_values_in_HSE06_MHz": [-290, 69.1, 66.5], "axis_of_b_in_HSE06": "0.71 0.71 0.00", "quadrupole_coupling_eQVzz/h_MHz": {"HSE06": -11.5, "DD-PBE0": -11.6, "r²SCAN": -4.0, "PBEsol": -0.92}, "η_in_HSE06": 0.67}, {"nucleus": "¹⁷O", "count": 2, "place_Å": "1.44 1.25 2.92", "from_the_nearest_atom_with_the_most_spin_Å": 2.61, "neighbours": "3 Ge at 1.89 to 1.91 Å", "spin_on_each_atom": {"HSE06": 0.037, "DD-PBE0": 0.036, "r²SCAN": 0.044, "PBEsol": 0.041}, "spin_in_its_sphere_in_HSE06": {"s": 0.001, "p": 0.034}, "isotropic_a_MHz": {"HSE06": -5.51, "DD-PBE0": -5.53, "r²SCAN": -5.79, "PBEsol": -2.4}, "core's_part_of_a_in_HSE06_MHz": 5.62, "axial_b_MHz": {"HSE06": -7.09, "DD-PBE0": -7.05, "r²SCAN": -7.76, "PBEsol": -6.8}, "principal_values_in_HSE06_MHz": [-19.7, 1.76, 1.39], "axis_of_b_in_HSE06": "-0.22 0.92 0.33", "quadrupole_coupling_eQVzz/h_MHz": {"HSE06": 7.55, "DD-PBE0": 7.55, "r²SCAN": 7.03, "PBEsol": 7.01}, "η_in_HSE06": 0.16}, {"nucleus": "¹⁷O", "count": 2, "place_Å": "1.44 -3.15 2.92", "from_the_nearest_atom_with_the_most_spin_Å": 2.55, "neighbours": "3 Ge at 1.87 to 1.92 Å", "spin_on_each_atom": {"HSE06": 0.032, "DD-PBE0": 0.032, "r²SCAN": 0.04, "PBEsol": 0.038}, "spin_in_its_sphere_in_HSE06": {"s": 0.001, "p": 0.03}, "isotropic_a_MHz": {"HSE06": -3.36, "DD-PBE0": -3.37, "r²SCAN": -4.41, "PBEsol": -1.57}, "core's_part_of_a_in_HSE06_MHz": 5.01, "axial_b_MHz": {"HSE06": -6.43, "DD-PBE0": -6.39, "r²SCAN": -7.37, "PBEsol": -6.56}, "principal_values_in_HSE06_MHz": [-16.2, 3.27, 2.86], "axis_of_b_in_HSE06": "-0.47 0.80 -0.37", "quadrupole_coupling_eQVzz/h_MHz": {"HSE06": 7.43, "DD-PBE0": 7.42, "r²SCAN": 7.11, "PBEsol": 7.16}, "η_in_HSE06": 0.04}, {"nucleus": "¹⁷O", "count": 2, "place_Å": "-1.34 -1.52 0.06", "from_the_nearest_atom_with_the_most_spin_Å": 2.86, "neighbours": "2 Ge at 1.82 to 1.84 Å and 1 Sc at 2.02 Å", "spin_on_each_atom": {"HSE06": 0.017, "DD-PBE0": 0.017, "r²SCAN": 0.025, "PBEsol": 0.024}, "spin_in_its_sphere_in_HSE06": {"s": 0.001, "p": 0.016}, "isotropic_a_MHz": {"HSE06": -3.06, "DD-PBE0": -3.06, "r²SCAN": -3.73, "PBEsol": -1.67}, "core's_part_of_a_in_HSE06_MHz": 2.67, "axial_b_MHz": {"HSE06": -3.43, "DD-PBE0": -3.4, "r²SCAN": -4.41, "PBEsol": -4.01}, "principal_values_in_HSE06_MHz": [-9.92, 0.46, 0.28], "axis_of_b_in_HSE06": "0.93 -0.16 0.32", "quadrupole_coupling_eQVzz/h_MHz": {"HSE06": 5.77, "DD-PBE0": 5.76, "r²SCAN": 5.37, "PBEsol": 5.34}, "η_in_HSE06": 0.9}, {"nucleus": "⁷³Ge", "count": 1, "place_Å": "0.01 -0.01 3.02", "from_the_nearest_atom_with_the_most_spin_Å": 1.95, "neighbours": "6 O at 1.81 to 1.95 Å", "spin_on_each_atom": {"HSE06": -0.008, "DD-PBE0": -0.008, "r²SCAN": -0.007, "PBEsol": -0.004}, "spin_in_its_sphere_in_HSE06": {"s": -0.003, "p": -0.007, "d": -0.002}, "isotropic_a_MHz": {"HSE06": 7.01, "DD-PBE0": 6.91, "r²SCAN": 6.94, "PBEsol": 5.75}, "axial_b_MHz": {"HSE06": 0.23, "DD-PBE0": 0.23, "r²SCAN": 0.18, "PBEsol": 0.1}, "principal_values_in_HSE06_MHz": [7.47, 6.99, 6.58], "quadrupole_coupling_eQVzz/h_MHz": {"HSE06": 25.4, "DD-PBE0": 25.4, "r²SCAN": 20.3, "PBEsol": 18.4}, "η_in_HSE06": 0.38}, {"nucleus": "⁷³Ge", "count": 1, "place_Å": "2.37 -2.37 1.49", "from_the_nearest_atom_with_the_most_spin_Å": 1.97, "neighbours": "6 O at 1.83 to 1.97 Å", "spin_on_each_atom": {"HSE06": -0.008, "DD-PBE0": -0.008, "r²SCAN": -0.007, "PBEsol": -0.005}, "spin_in_its_sphere_in_HSE06": {"s": -0.002, "p": -0.007, "d": -0.002}, "isotropic_a_MHz": {"HSE06": 6.44, "DD-PBE0": 6.34, "r²SCAN": 6.25, "PBEsol": 5.14}, "axial_b_MHz": {"HSE06": 0.17, "DD-PBE0": 0.17, "r²SCAN": 0.16, "PBEsol": 0.08}, "principal_values_in_HSE06_MHz": [6.78, 6.37, 6.16], "axis_of_b_in_HSE06": "0.70 -0.70 -0.09", "quadrupole_coupling_eQVzz/h_MHz": {"HSE06": 17.5, "DD-PBE0": 17.6, "r²SCAN": 13.5, "PBEsol": 12.3}, "η_in_HSE06": 0.82}, {"nucleus": "⁷³Ge", "count": 2, "place_Å": "2.28 2.12 4.36", "from_the_nearest_atom_with_the_most_spin_Å": 4.32, "neighbours": "6 O at 1.88 to 1.91 Å", "spin_on_each_atom": {"HSE06": 0.0, "DD-PBE0": 0.0, "r²SCAN": -0.001, "PBEsol": -0.001}, "isotropic_a_MHz": {"HSE06": 1.39, "DD-PBE0": 1.35, "r²SCAN": 1.84, "PBEsol": 1.41}, "axial_b_MHz": {"HSE06": -0.08, "DD-PBE0": -0.08, "r²SCAN": -0.02, "PBEsol": -0.02}, "principal_values_in_HSE06_MHz": [1.47, 1.46, 1.23], "axis_of_b_in_HSE06": "0.40 0.58 0.71", "quadrupole_coupling_eQVzz/h_MHz": {"HSE06": 16.2, "DD-PBE0": 16.2, "r²SCAN": 15.6, "PBEsol": 15.6}, "η_in_HSE06": 0.54}], "agreement_between_methods": {"about": "Each is against HSE06. The overlap is 1 − Σ|s − s′|/Σ(|s| + |s′|) over all atoms, and is 1 where their spins are the same. The counts and the mean are over the shells above that have a principal value of 5 MHz or more in HSE06, and the mean is of the changes' sizes, in the principal value whose axis lies nearest to that of HSE06's largest. DD-PBE0 has nearly HSE06's share of exact exchange in this host, so their agreement is little test.", "DD-PBE0": {"overlap_of_the_atoms'_spins": 1.0, "shells_with_the_same_sign_of_a": "7 of 7", "same_strongest_shell": true, "mean_change_in_the_largest_principal_value_percent": 1}, "r²SCAN": {"overlap_of_the_atoms'_spins": 0.68, "shells_with_the_same_sign_of_a": "7 of 7", "same_strongest_shell": true, "mean_change_in_the_largest_principal_value_percent": 15}, "PBEsol": {"overlap_of_the_atoms'_spins": 0.56, "shells_with_the_same_sign_of_a": "7 of 7", "same_strongest_shell": true, "mean_change_in_the_largest_principal_value_percent": 26}}, "host_crystal": {"space_group": "P4_2/mnm", "primitive_cell_Å": ["0.0000 0.0000 2.8701", "4.4116 0.0000 0.0000", "0.0000 4.4116 0.0000"], "supercell_matrix": [[3, 0, 2], [-3, 2, 0], [-3, 0, 2]], "nearest_image_Å": 12.3}, "run_times": ["a rough start in PBEsol or PBEsol+U, an HSE06 relaxation, and the couplings in HSE06 and then in the three other methods, in VASP (144 atoms): 7,804 s on 16 vCPUs (AMD EPYC)."]}